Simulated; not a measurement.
{"formula": "LaNi2Cu2", "space_group": "I4/mmm", "property": "orbital make-up of the electronic states", "method": {"name": "r²SCAN, with Löwdin's projections of the states", "program": "our DFT code", "known_error": "In our tests on 61 crystals, our DFT code and VASP agreed within 0.05 eV on a centre and 1 point on a share nine times in ten, but another choice of orbitals often changes a share by 10 to 60% of itself, and typically moves a centre by 0.1 eV, or by 0.3 for an early metal's d and 0.7 for a metal's p."}, "notes": ["Our DFT code projects the states on free atoms' orbitals, made orthogonal by Löwdin's method, and our own script averages over energy, so counts and shares are approximate.", "A shell's centre is the mean energy of the middle 80% of its filled states, over all its element's atoms, and its marks are the means around their 10% and 90% points. Its count includes its share of the bonds, so a formally empty shell has one too.", "Energies are from the Fermi level, and states are counted down to −12 eV, or −17 for La 5d. A shell may have gaps between its marks, so its centre is a mean and needn't be a level. Weight in a distant band can pull a mark far out, and the centre too.", "Densities of states are of both spins, and are converged to about 5%, except beside narrow peaks and in dips. Those at the Fermi level are averaged over about 0.1 eV, so beside a steep edge they take in its tail.", "The rest of the states lies in shells that aren't named, such as most elements' outer s, or in no orbital, as between the atoms. Most metals' empty p shells aren't projected on, so their neighbours' counts and shares take in part of that weight.", "The d shell of La is wide enough to take in part of the neighbours' states, so its weight in the filled states and at the Fermi level can be too high.", "The f shell of La is empty in the free atom, so its count is mixed in from other states, and its weight in the filled states and at the Fermi level depends much on the projection."], "structure": {"cell": {"a": 3.876, "c": 10.557}, "sites": [["La", "2a", 0, 0, 0], ["Ni", "4e", 0, 0, 0.3893], ["Cu", "4d", 0, 0.5, 0.25]], "relaxed_in": "r²SCAN", "starting_structure": "a calculated one from the Open Quantum Materials Database"}, "values": {"filled_shells": {"La 5d": {"electrons_per_atom": 2.4, "centre_eV": -2.59, "lower_mark_eV": -4.9, "upper_mark_eV": -0.7}, "La 4f": {"electrons_per_atom": 0.2, "centre_eV": -1.76, "lower_mark_eV": -3.6, "upper_mark_eV": -0.5}, "Ni 3d": {"electrons_per_atom": 8.9, "centre_eV": -1.64, "lower_mark_eV": -3.2, "upper_mark_eV": -0.7}, "Cu 3d": {"electrons_per_atom": 9.7, "centre_eV": -2.9, "lower_mark_eV": -3.8, "upper_mark_eV": -1.4}}, "states_at_the_fermi_level_per_eV_per_atom": 0.46, "mean_states_per_eV_per_atom_in_ranges_from_the_fermi_level": {"−1.5 to 0 eV": 1.62, "−0.3 to 0 eV": 0.56, "0 to 0.3 eV": 0.46, "0 to 1.5 eV": 0.52}, "shares_at_the_fermi_level_percent": {"Ni 3d": 43, "La 5d": 19, "Cu 3d": 8, "La 4f": 2, "the rest": 28}, "states_at_the_fermi_level_per_eV_per_atom_of_its_element": {"La 5d": 0.43, "La 4f": 0.049, "Ni 3d": 0.49, "Cu 3d": 0.096}}, "ground_state": {"method": "r²SCAN", "program": "our DFT code", "energy_above_hull_meV_per_atom": 98, "magnetic_order": "none"}, "notes_on_the_results": {"notes": ["Within 1.5 eV of the Fermi level the density of states, per eV and atom and averaged over about 0.1 eV, is highest (3.02) at −1.30 eV. It stays above half of that from −2.23 to −1.12 eV, which reaches beyond those 1.5 eV. Within 1.5 eV of the Fermi level it is lowest (0.38) at +0.40 eV."]}, "run_times": {"this_property": ["Our DFT code, r²SCAN single point with density of states (5 atoms, 10×10×10 k-mesh, 18×18×18 k-mesh for the density of states): 66 s on 4 vCPUs (Intel Xeon)."]}}